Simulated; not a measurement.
{"formula": "SrCuScSe2S", "space_group": "Cmcm", "property": "point defect", "of": {"defect": "F on S's site"}, "method": {"name": "HSE06 supercell at one k-point, with the atoms held where r²SCAN left them after a search in PBEsol, and corrected for its size", "program": "VASP 6.6.1, with our DFT code for the band gap and the permittivities, and pydefect 0.10.1 for the correction"}, "notes": ["Charges from +1 to −1 were calculated, in a supercell of 60 atoms whose images lie 9.9 Å apart. There, at one mean-value k-point, away from Γ, VASP relaxed eleven defect structures with PBEsol, and then, with r²SCAN, the best at each charge that the defect held. A relaxation stops, often at its first step in the second functional, once it is predicted to gain under 4 meV more in the first or 8 meV in the second, and that gain is counted. One that runs out of steps may have up to 50 meV left. The size correction (after Kumagai and Oba) uses a static permittivity of 14 to 21 by axis.", "Only the nearest neighbours are listed, so longer bonds may be left out.", "A shallow level's depth isn't the hybrid's own, since the model takes its mass and permittivity from the study in r²SCAN.", "The remaining notes are on the crystal's structure and ground state.", "r²SCAN puts Cu's and Ag's filled d levels too high, so such a compound's gap is typically 0.6 to 1.1 eV too narrow, and can close."], "structure": {"cell": {"a": 3.935, "b": 13.292, "c": 9.914}, "sites": [["Sr", "4c", 0, 0.2606, 0.25], ["Cu", "4c", 0, 0.5253, 0.25], ["Sc", "4a", 0, 0, 0], ["Se", "8f", 0, 0.3635, 0.5564], ["S", "4c", 0, 0.9319, 0.25]], "relaxed_in": "r²SCAN", "starting_structure": "a calculated one from the Open Quantum Materials Database"}, "values": {"host_band_gap_eV": 1.62, "stable_charges": [1, 0], "transition_levels": [{"charges": "+1/0", "above_valence_band_eV": 1.59, "below_conduction_band_eV": 0.03, "kind": "shallow donor"}]}, "ground_state": {"method": "r²SCAN", "program": "our DFT code", "energy_above_hull_meV_per_atom": 0, "magnetic_order": "none"}, "notes_on_the_results": {"notes": ["VASP then ran HSE06 on three of the defect's structures and on the perfect cell, with the atoms held. Those are the states that were stable in r²SCAN or might become so, and the hybrid hasn't tested any other charge. The valence-band top is the perfect cell's highest level, moved by r²SCAN's step from its k-point to the true top, and the gap of 1.6 eV is HSE06's by our DFT code.", "As the Fermi level rises through the gap, the defect's charge goes from +1 to 0. (+1/0) is shallow: no deeper state of its electron was found, and a hydrogen-like model with a calculated band mass of 0.64 free-electron masses binds it by roughly 0.028 eV. No negative state was found to be stable in the gap (though the crossing (+1/−1) lies only 0.02 eV inside the conduction band).", "Counting from the valence-band top, the study from r²SCAN's energies, in the same gap, has (+1/−1) at 1.56 eV.", "At a charge of +1, it has 1 Sc at 2.11 Å and 2 Sr at 2.64 Å, where S had 2 Cu at 2.33 Å, 2 Sc at 2.64 Å and 2 Sr at 3.01 Å (of which 2 Cu are now 3.18 Å away and 1 Sc is now 3.60 Å away), and lies 0.7 Å off the site.", "At a charge of −1 the extra electrons spread widely from each of the search's usual starting structures that settled in PBEsol, whose conduction band lies too low. So four distorted starting structures were relaxed again at a k-point where that band lies 0.35 eV higher. The lowest structure that kept those electrons localised was relaxed in r²SCAN at the usual k-point, and kept them there too."], "on_the_method": {"known_error": "Twenty donors' levels were 0.13 eV from measured ones on average, but the eight deeper than 0.1 eV were 0.3 off and the worst 1.2."}}, "run_times": {"this_property": ["Our DFT code, r²SCAN single point (12 atoms, 48 k-points): 14 s on 4 vCPUs (Intel Xeon).", "Our DFT code, HSE06 single point with band energies (12 atoms, 81 k-points, bands at 1 k-point): 94 s on 16 vCPUs (AMD EPYC).", "Our DFT code, r²SCAN single point with band energies (12 atoms, 96 k-points, bands at 4 k-points): 33 s on 4 vCPUs (Intel Xeon).", "Our DFT code, r²SCAN DFPT Γ-point phonons, permittivity and Born charges with their ground state (12 atoms, 96 k-points, further k-points of its own for the field's response): 53 s on 16 vCPUs (AMD EPYC).", "pydefect, finite-size charge corrections, 13 runs: 2 to 3 s each on 4 vCPUs (AMD EPYC), summing to 35 s.", "Its runs, timed or not, include those on the perfect crystal, and the semilocal search for the defect's structures."]}}